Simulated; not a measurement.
{"formula": "BeTe", "space_group": "P-3m1", "property": "electric field gradients and quadrupole couplings", "method": {"name": "r²SCAN+rVV10", "program": "dft", "known_error": "In our tests on 74 crystals, 83 quadrupole couplings of various elements lay typically 10% from the measured ones, and within 25% four times in five, though small ones can be far off."}, "notes": ["The gradients are for atoms at rest. Vzz is the tensor's principal value of largest size. A coupling is the size of eQVzz/h, for the isotope's tabulated quadrupole moment Q (Stone, IAEA, INDC(NDS)-0833, 2021).", "Spin–orbit coupling is left out, which can move the gradients at and beside Te. In our tests it moved some heavy elements' by next to nothing, and Bi's in Bi₂Se₃ by over half.", "The remaining notes are on the crystal's structure and ground state.", "The gap in r²SCAN+rVV10 is typically 20 to 30% too narrow, by our tests.", "With spin–orbit coupling a gap in r²SCAN+rVV10 is usually too narrow, so it needn't be nearer the real one than the gap without."], "structure": {"cell": {"a": 3.949, "c": 6.984}, "sites": [["Be", "2d", "1/3", "2/3", 0.1154], ["Te", "2d", "1/3", "2/3", 0.7552]], "relaxed_in": "r²SCAN+rVV10", "starting_structure": "a calculated one from the Alexandria database"}, "values": {"sites": {"Be": {"Vzz_1e21_V_per_m2": 0.057, "asymmetry": 0.0, "Vzz_axis": "along c (towards a neighbouring Te)", "isotope": "9Be", "quadrupole_coupling_size_MHz": 0.073, "highest_NQR_line_MHz": 0.036}, "Te": {"Vzz_1e21_V_per_m2": 2.81, "asymmetry": 0.0}}}, "ground_state": {"method": "r²SCAN+rVV10", "program": "dft", "energy_above_hull_meV_per_atom": 108, "magnetic_order": "none"}, "notes_on_the_results": {"notes": ["The remaining notes are on the crystal's structure and ground state.", "The crystal lies 108 meV per atom above another structure of this formula, one from the Materials Project in space group F-43m."]}, "run_times": {"this_property": ["r²SCAN+rVV10 single point with electric field gradients (4 atoms, 450 k-points): 7 s on 4 vCPUs (AMD EPYC)."]}}